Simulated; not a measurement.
{"formula": "Ca2AsBr", "space_group": "C2/c", "property": "relaxed structure and formation energy", "method": {"name": "r²SCAN+rVV10", "program": "dft"}, "notes": ["A learned potential took the relaxation's first steps, and DFT finished it. No distortion of lower symmetry was looked for, except any that an order of spins or orbitals brings, so the crystal may be unstable against one.", "The hull is built from a list of measured and predicted phases of these elements, in the same method. Most of those were relaxed by a learned potential and then loosely by DFT, which in a few left the potential's cell as it was.", "A label such as Ca1 counts that element's sites, in the structure's order.", "The formation energy is relative to fcc Ca, grey As and solid Br₂.", "The gap in r²SCAN+rVV10 is typically 20 to 30% too narrow, by our tests."], "structure": {"cell": {"a": 8.496, "b": 16.811, "c": 7.428, "beta": 124.27}, "sites": [["Ca", "8f", 0.2055, 0.0632, 0.2176], ["Ca", "8f", 0.2331, 0.1882, 0.7175], ["As", "4e", 0, 0.194, 0.25], ["As", "4e", 0, 0.9316, 0.25], ["Br", "4e", 0, 0.4442, 0.25], ["Br", "4e", 0, 0.6801, 0.25]], "relaxed_in": "r²SCAN+rVV10", "before_relaxation": {"source": "a guess, made by putting other elements into another crystal's structure, and relaxing or resizing it with learned potentials", "space_group": "C2/c", "cell": {"a": 8.539, "b": 16.922, "c": 7.492, "beta": 124.16}, "sites": [["Ca", "8f", 0.2041, 0.0631, 0.2159], ["Ca", "8f", 0.2318, 0.1883, 0.7156], ["As", "4e", 0, 0.1941, 0.25], ["As", "4e", 0, 0.9316, 0.25], ["Br", "4e", 0, 0.4435, 0.25], ["Br", "4e", 0, 0.6804, 0.25]]}}, "values": {"formation_energy_eV_per_atom": -1.813, "energy_above_hull_meV_per_atom": 0, "cohesive_energy_eV_per_atom": 4.06, "band_gap_eV": 1.67, "gap_is_direct": true, "least_direct_gap_eV": 1.67, "density_g_per_cm3": 3.56, "volume_Å3_per_atom": 27.4, "magnetic_order": "none", "dimensions_of_bonding": 3, "is_polar": false, "nearest_neighbours_Å": {"Ca–As": 2.87, "Ca–Br": 3.07}, "neighbours": {"Ca1": "3 As (1 at 2.88, 1 at 2.90 and 1 at 2.91 Å) and 3 Br (1 at 3.08, 1 at 3.10 and 1 at 3.28 Å) [CaAs₃Br₃ octahedron, angles 80 to 99°]", "Ca2": "3 As (1 at 2.87, 1 at 2.92 and 1 at 2.93 Å) and 3 Br (1 at 3.07, 1 at 3.09 and 1 at 3.27 Å) [CaAs₃Br₃ octahedron, angles 84 to 95°]", "As1": "6 Ca (2 at 2.87, 2 at 2.90 and 2 at 2.92 Å)", "As2": "6 Ca (2 at 2.88, 2 at 2.91 and 2 at 2.93 Å)", "Br1": "6 Ca (2 at 3.09, 2 at 3.10 and 2 at 3.28 Å)", "Br2": "6 Ca (2 at 3.07, 2 at 3.08 and 2 at 3.27 Å)"}, "shortest_distances_of_other_pairs_Å": {"Ca–Ca": 3.78}, "lowest_mixture_of_other_formulas": [{"formula": "Ca8As5Br", "space_group": "I-4", "share_of_atoms": 0.5, "formation_energy_eV_per_atom": -1.517, "structure_is_from": "Alexandria"}, {"formula": "Ca3AsBr3", "space_group": "I4_132", "share_of_atoms": 0.5, "formation_energy_eV_per_atom": -2.05, "structure_is_by_analogy": true}], "energy_above_that_mixture_meV_per_atom": -30}, "notes_on_the_results": {"notes": ["Through its 3 As and 3 Br, each Ca shares edges with 12 Ca, and corners with 6 Ca (Ca–As/Br–Ca 170 to 176°).", "Another structure of this formula, one built by analogy with a form of Ca₂AsI, in space group R-3m, lies 10 meV per atom above the crystal.", "The relaxed crystal is itself among the listed phases, one built by analogy with a form of Ca₂AsCl.", "No moments survive from a start with parallel spins.", "The band gap is direct, at Γ."], "on_the_method": {"known_error": "On compounds with a large volume per atom in our tests, it missed measured formation enthalpies by 0.06 eV per atom and volumes by 1.7% on average. Its competing phases and elements may have used any of our builds. Put on one zero, their energies agreed within 0.13 meV per atom in nine of ten, but about one magnetic run in fifty ended in another state."}}, "run_times": {"relaxation_and_ground_state": ["The learned potential PET-MAD, first guess at the structure, which DFT may not use (16 atoms): 12 s on 4 vCPUs (Intel Xeon).", "r²SCAN+rVV10 single point, 2 runs (16 atoms): 9 s (96 k-points) and 10 s (3×3×3 k-mesh, spin-polarised) on 16 vCPUs (Intel Xeon).", "r²SCAN+rVV10 relaxation (16 atoms, 3×3×3 k-mesh, 4 steps): 14 s on 16 vCPUs (Intel Xeon).", "r²SCAN+rVV10 single point with band energies, 2 runs (16 atoms, 3×3×3 k-mesh): 8 s (bands at 20 k-points) and 17 s (bands at 68 k-points) on 16 vCPUs (Intel Xeon).", "Together these used 16 vCPU-minutes."]}}